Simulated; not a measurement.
{"formula": "Rh2IrInB", "space_group": "P4/mmm", "property": "Bader charges", "method": {"name": "r²SCAN, with Bader's analysis of the density", "program": "our DFT code", "known_error": "In our tests on over 100 crystals, our DFT code's and VASP's mean charges of an element differed by 0.01 e in the median, and by about 0.3 e at most, in perchlorates, where our DFT code's match a calculation with all the electrons."}, "notes": ["A Bader charge is not an oxidation state: in a salt it's usually smaller, and in an alloy it also counts how the atoms share the space.", "Our own script averages the atoms' charges, and gives any maximum of the density on a bond between two like atoms of a non-metal or metalloid to those atoms.", "Electrons between the atoms, as in an electride, count as an atom's unless the density has a maximum there.", "The values leave out spin–orbit coupling."], "values": {"mean_charges_e": {"Rh": -0.23, "Ir": -0.55, "In": 0.95, "B": 0.05}, "mean_basin_volumes_Å3": {"Rh": 15.7, "Ir": 18.1, "In": 14.7, "B": 5.8}}, "structure": {"cell": {"a": 4.122, "c": 4.11}, "sites": [["Rh", "2e", 0, 0.5, 0.5], ["Ir", "1a", 0, 0, 0], ["In", "1c", 0.5, 0.5, 0], ["B", "1b", 0, 0, 0.5]], "relaxed_in": "r²SCAN", "starting_structure": "a calculated one from the Alexandria database"}, "ground_state": {"method": "r²SCAN", "program": "our DFT code", "energy_above_hull_meV_per_atom": 31, "magnetic_order": "none"}, "run_times": {"this_property": ["Our DFT code, r²SCAN single point with Bader charges (5 atoms, 1,152 k-points): 22 s on 4 vCPUs (AMD EPYC)."]}}